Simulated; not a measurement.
{"formula": "ScCoRuSn", "space_group": "F-43m", "property": "magnetic moments under pressure", "method": {"name": "r²SCAN, from cells of slightly less and more volume with the shape and atoms relaxed, at 0 K", "program": "dft", "known_error": "In our tests of r²SCAN on three strongly magnetic metals, the net moment's fall with pressure was within 12% of the measured one in two of them, but three times too small in YFe₂, and in 29 crystals whose d ln m/d ln V was 1 or more, another meta-GGA found no magnetic order in half, and typically differed by a factor of two in the rest."}, "notes": ["The values leave out spin–orbit coupling.", "The remaining notes are on the crystal's structure and ground state.", "r²SCAN puts the magnetic metals Cr, Fe and Co too low in energy beside many of their compounds, so one that has been made can seem unstable, most of all where that element is among its competing phases.", "r²SCAN can give a metal moments that are too large, or that the real one lacks, and can choose the wrong order."], "structure": {"cell": {"a": 6.293}, "sites": [["Sc", "4a", 0, 0, 0], ["Co", "4c", 0.25, 0.25, 0.25], ["Ru", "4d", 0.75, 0.75, 0.75], ["Sn", "4b", 0.5, 0.5, 0.5]], "relaxed_in": "r²SCAN", "starting_structure": "a calculated one from the Open Quantum Materials Database"}, "values": {"log_moment_slope_with_log_volume": 5.59, "hydrostatic_bulk_modulus_GPa": 142}, "ground_state": {"method": "r²SCAN", "program": "dft", "energy_above_hull_meV_per_atom": 63, "magnetic_order": "antiferromagnetic"}, "notes_on_the_results": {"notes": ["With 2% less and more volume (steps of 0.02 in ln V), and the shape and atoms relaxed, in the same magnetic order, the pressure changes by +2.97 and −2.73 GPa, which is a bulk modulus of 142 GPa.", "The integral of the spin density's size, which is 0.34 μB per atom, changes by −12.17% when squeezed and by +10.17% when stretched, so d ln m/d ln V is 5.59.", "The remaining notes are on the crystal's structure and ground state.", "Spin–orbit coupling takes the ground state's density of states at the Fermi level from 0.18 to 0.14 per eV per atom."]}, "run_times": {"this_property": ["r²SCAN relaxation in a fixed cell, 5 runs (8 atoms, 864 k-points, spin-polarised): from 23 s (2 steps) to 51 s (3 steps) on 16 vCPUs (Intel Xeon), summing to 2.8 min."]}}